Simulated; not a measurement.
{"step": "SiH3OH* → SiH2OH* + H*", "face": "W(110)", "about": "Part of a network of reactions for the thermal atomic layer deposition of W on itself. The slab was cut from the crystal at rev-vdW-DF2's lattice (a = 3.172 Å), and is 6.7 Å thick, with its lowest 50% of atoms held. In rev-vdW-DF2's tests of this slab with Cl, CO and an adatom, a finer k-mesh than the energies' moved an energy of adsorption by up to 0.04 eV (2.1%), a wider cell (where the site was the same) by 0.010 eV (0.5%), and more held layers by 0.02 eV (0.8%), where the percentages are of those energies' mean size.", "method": "Plane-wave PAW DFT in our DFT code. rev-vdW-DF2 made the structures and vibrations, from starts that learned potentials proposed, and r²SCAN+rVV10, optB88-vdW and RPBE are single points on those structures. optB88-vdW is close kin to rev-vdW-DF2, so their agreement shows little, and RPBE has no dispersion, so it binds large fragments too weakly. A star marks what is adsorbed. Each fragment is alone in its cell on a clean face, where a film that grows is crowded and rough. Energies are electronic, with no zero-point energy unless they say so. The slab is W64, with its lowest 32 atoms held, in a cell of 1.14 nm² by 25 Å, with a dipole correction. Its k-mesh is 3×3 for structures and 3×3 for energies, which are extrapolated from a Gaussian smearing of 0.2 eV. Each energy had a search for lower electronic states. rev-vdW-DF2's also tested for a magnet, and the other methods have spin only where it found one. Wavenumbers are with the slab held still, so by the reduced mass the stretch of a bond to one of its atoms is too low, by up to about half where that atom is much the lighter. Reactants and products are each at their lowest found, and apart, from runs that aren't among those timed here. For a metal complex that any cycle doses, a whole silane, H2, O2, O3 and N2O, that is only among the forms in which it lands from the gas. Free molecules and solids were relaxed in rev-vdW-DF2 too, in cells and meshes of their own, and each method has one cutoff for them and the slab. Atoms count as bonded within 1.22 times the sum of their covalent radii plus 0.1 Å, and hollows of different stacking aren't told apart.", "search": "The learned potential PET-MAD began 18 scans and 40 guesses with the bonds half made, and refined the lowest, which it also tried at 24 other places. Another learned potential climbed from 32 copies of the lowest tops. DFT tried 2 of the lowest paths, and a lower one may exist. Moves between sites and conformers are taken to be faster than the step. One calculator jumped between all these structures, which is the likely cause of any warning on its trajectory's energy.", "known_errors": ["Against 15 barriers of small molecules on Ru, Rh, Ir and NiAl, derived from measurements (three are those of functionals that match molecular beams, one of them RPBE), the mean absolute error was 0.41 eV (46% of the mean size) in rev-vdW-DF2, 0.50 (55%) in r²SCAN+rVV10, 0.35 (39%) in optB88-vdW and 0.16 (18%) in RPBE. On average rev-vdW-DF2 put the 7 from the gas 0.56 eV (77%) too low, the 5 splittings on the surface 0.29 eV (31%) too low and the 3 recombinations 0.28 eV (22%) too high. In rev-vdW-DF2, 29 differences between them of over 0.2 eV (0.87 on average) were 58% off, and 86% had the right sign. So rev-vdW-DF2 missed our pass mark (0.2 eV and 25%, with differences under 50% off and 85% right in sign). RPBE met it. Trends between faces are barely tested. No measured case had a halogen, a precursor or a large ligand, or was on Mo or a silicide.", "A random 162 steps were searched again on PET-MAD alone, about three times as hard and from another seed. In rev-vdW-DF2 its top was over 0.1 eV lower (about 14% of a typical barrier) in 24, and that much higher in 11. Only 10 of the lower ones were converged saddles that lead to the products, and those were at most 0.5 eV lower.", "As a test of the program alone, VASP made r²SCAN+rVV10 single points on the same structures for 1099 steps of smaller fragments without spin. Its barriers differed from our DFT code's by a mean 0.004 eV (0.6% of their mean size), and by at most 0.03."], "outcome": "The top is a saddle that was converged on DFT's forces, with a negative curvature along its mode. DFT relaxations from its two sides gave the structures before and after it. Those could stop at 0.05 eV/Å, so either may be a shelf and no true minimum.", "top_above_the_reactants_eV": {"rev-vdW-DF2": 0.03, "r²SCAN+rVV10": 0.03, "optB88-vdW": 0.03, "RPBE": 0.03, "range": "0.00 eV, of values near zero (0.00 eV without RPBE)"}, "top_above_the_free_molecule_eV": {"rev-vdW-DF2": -2.8, "r²SCAN+rVV10": -3.3, "optB88-vdW": -2.57, "RPBE": -2.16, "range": "1.14 eV, 42% of their mean size (0.73 eV without RPBE)", "signs": "agree"}, "reaction_energy_eV": {"rev-vdW-DF2": -0.35, "r²SCAN+rVV10": -0.4, "optB88-vdW": -0.34, "RPBE": -0.36, "range": "0.06 eV, 17% of their mean size (0.06 eV without RPBE)", "signs": "agree"}, "rates": {"about": "By transition-state theory, at kT/h over the highest in free energy of the top and the two sides, with no tunnelling, diffusion or count of equivalent paths. Where two fragments meet, a constant is per site, and is to be multiplied by both coverages. The adsorbate's atoms vibrate harmonically on a rigid slab, with imaginary modes and those under 50 cm⁻¹ raised to that, which understates the entropy of what is loosely bound.", "°C": [200, 300, 400], "forward": {"rev-vdW-DF2_zero_point_change_to_the_top_eV": -0.04, "rev-vdW-DF2_prefactor_over_the_top_at_300_°C_per_s": "7.1e+12", "log10_rate_constant_per_s": {"rev-vdW-DF2": [12.9, 13.0, 13.0], "r²SCAN+rVV10": [12.9, 12.9, 13.0], "optB88-vdW": [12.9, 12.9, 13.0], "RPBE": [12.8, 12.9, 12.9], "range": [0.1, 0.1, 0.1], "range_without_RPBE": [0.0, 0.1, 0.0]}}, "backward": {"rev-vdW-DF2_zero_point_change_to_the_top_eV": -0.01, "rev-vdW-DF2_prefactor_over_the_top_at_300_°C_per_s": "6.8e+12", "log10_rate_constant_per_s": {"rev-vdW-DF2": [8.9, 9.6, 10.1], "r²SCAN+rVV10": [8.3, 9.1, 9.7], "optB88-vdW": [9.0, 9.7, 10.2], "RPBE": [8.7, 9.5, 10.0], "range": [0.7, 0.6, 0.5], "range_without_RPBE": [0.7, 0.6, 0.5]}}, "from_the_gas": {"about": "Of an ideal gas that is trapped at every collision, and then either leaves or takes this step, on 15 sites a nm².", "collisions_per_site_and_s_at_10_Pa": [12000.0, 11000.0, 9800.0], "log10_chance_per_collision": {"rev-vdW-DF2": [0.0, 0.0, 0.0], "r²SCAN+rVV10": [0.0, 0.0, 0.0], "optB88-vdW": [0.0, 0.0, 0.0], "RPBE": [0.0, 0.0, 0.0], "range": [0.0, 0.0, 0.0], "range_without_RPBE": [0.0, 0.0, 0.0]}}}, "in_rev-vdW-DF2": {"apart": {"SiH3OH*": "Si to 3 W; H to 1 W (×3)", "H*": "H to 3 W", "SiH2OH*": "Si to 3 W; H to 1 W (×2)"}, "along_the_path": {"before": {"eV_against_the_top_on_the_structures_mesh": -0.03, "parting_Si3–H5_Å": 1.75, "bonded": "Si to 3 W; H to 1 W (×3)"}, "top": {"eV_against_the_top_on_the_structures_mesh": 0.0, "parting_Si3–H5_Å": 1.95, "bonded": "Si to 3 W; H to 1 W (×3)"}, "after": {"eV_against_the_top_on_the_structures_mesh": -0.35, "parting_Si3–H5_Å": 3.26, "bonded": "Si to 3 W; H to 1 W (×2); H to 3 W"}}, "at_the_top": {"bonds_to_the_slab_Å": {"Si3–W(s)": [2.48, 2.53, 2.62], "H4–W(s)": [1.85], "H5–W(s)": [1.8], "H6–W(s)": [1.84]}, "own_bonds_Å": {"O1–H2": 0.97, "O1–Si3": 1.65, "Si3–H4": 1.75, "Si3–H6": 1.71}, "bader_charge_e": -0.69, "bader_charges_e": {"O1": -1.37, "H2": 0.58, "Si3": 1.56, "H4": -0.52, "H5": -0.39, "H6": -0.54}, "work_function_eV": {"clean": 5.02, "with_it": 4.79}, "d_band_centre_of_the_bonded_atoms_when_clean_eV": 0.0, "largest_move_of_a_slab_atom_Å": 0.1, "wavenumbers_cm-1": "383i 107 148 203 232 270 294 430 573 611 803 894 978 1145 1524 1579 1661 3723", "structure_Å": "O1 0.00 0.00 3.52; H2 0.58 0.67 3.92; Si3 -0.22 0.09 1.89; H4 -1.68 1.06 1.90; H5 0.72 1.79 1.69; H6 -0.94 -1.45 1.88; W(s) -0.80 -1.53 0.04; W(s) -1.79 1.12 0.05; W(s) 1.09 1.13 0.05"}}, "doubts": ["Some of these results are doubtful; see the notes after them."], "notes_on_the_results": {"doubts": ["On PET-MAD the molecule broke as it landed in 25 of 40 tries, so it probably also has a faster way to split than this one."]}, "run_times": ["a search for a fragment's poses with the learned potential PET-MAD (70 atoms): 222 s on 16 vCPUs (AMD EPYC).", "a search for a step's saddles with the learned potential PET-MAD (70 atoms): 304 s on 16 vCPUs (AMD EPYC).", "rev-vdW-DF2 search for a saddle and its ends in our DFT code, with the learned potential PET-MAD choosing the steps (70 atoms): 829 s on 16 vCPUs (AMD EPYC).", "rev-vdW-DF2 relaxation of a slab in our DFT code (64 atoms): 78 s on 16 vCPUs (Intel Xeon).", "rev-vdW-DF2 single point on a slab in our DFT code, with a search for lower electronic states, 3 runs (64 to 70 atoms): 122 to 398 s each on 16 vCPUs (AMD EPYC, Intel Xeon).", "r²SCAN+rVV10 single point on a slab in our DFT code, with a search for lower electronic states, 2 runs (64 to 70 atoms): 151 to 505 s each on 16 vCPUs (AMD EPYC, Intel Xeon).", "optB88-vdW single point on a slab in our DFT code, with a search for lower electronic states, 2 runs (64 to 70 atoms): 45 to 53 s each on 16 vCPUs (AMD EPYC).", "RPBE single point on a slab in our DFT code, with a search for lower electronic states, 2 runs (64 to 70 atoms): 29 to 199 s each on 16 vCPUs (AMD EPYC, Intel Xeon).", "searches for saddles and their ends with a learned potential, and not DFT (70 atoms): 21 s on one shared H100.", "rev-vdW-DF2 force constants of an adsorbate by finite differences in our DFT code (70 atoms): 1,403 s on 16 vCPUs (Intel Xeon)."]}